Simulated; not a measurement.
{"formula": "PuPO", "space_group": "Cmcm", "property": "magnetic ground state among collinear orders", "method": {"name": "r²SCAN", "program": "dft", "known_error": "On compounds of Ce, Yb and the actinides in our tests, it told rightly whether a magnet has a net moment or is an antiferromagnet in 29 of 41, and gave moments to 30 of 43 that have no magnetic order."}, "notes": ["The moments are spins alone, and a site's is that within a sphere whose radius is about 0.4 of its atom's shortest bond.", "The values with spin–orbit coupling rest on a further run, with no atom moved and the spins started along c. All the others leave it out. A small change in an actinide's spin doesn't show that the coupling matters little.", "The polarisation is averaged over about 0.1 eV.", "A partly filled 5f shell has several states in r²SCAN, and a calculation can end in one that is up to 0.1 eV per atom above the lowest, with another gap and another ranking of the magnetic orders. In our tests, r²SCAN's volumes for metals with moments on plutonium ran from 6% too small to 10% too large.", "The moments on plutonium are the spins alone, without the orbital moment, which opposes the spin and is usually as large or larger. The real moments on plutonium, and their order, may be quite different, and in many such metals they vanish. With five 5f electrons plutonium's real moment is about 1 μB at most, and with six it is zero, so a larger spin here doesn't mean a larger real moment.", "DFT can miss strong correlation in the 5f bands of plutonium, so the real states at the Fermi level may be quite different.", "Without a U, r²SCAN can turn an insulating oxide or halide with moments into a metal.", "r²SCAN can give a metal moments that are too large, or that the real one lacks, and can choose the wrong order."], "caution": "Some of these results are doubtful; see the notes after them.", "values": {"magnetic_order": "ferromagnetic", "kind_of_order_is_decided_in_this_method": false, "net_moment_μB_per_formula_unit": 4.7, "magnetisation_T": 1.11, "site_moments_μB": {"Pu": 4.15, "P": -0.04, "O": -0.05}, "spin_polarisation_at_fermi_level_percent": 83, "with_spin_orbit": {"sizes_of_spin_moments_μB": {"Pu": 3.97}, "net_spin_moment_μB_per_formula_unit": 4.52}, "without_it_on_the_same_k_points": {"sizes_of_spin_moments_μB": {"Pu": 4.14}, "net_spin_moment_μB_per_formula_unit": 4.68}, "list_of_orders_from_another_structure_or_filling": [{"order": "spins opposed in half of the Pu–Pu pairs at 3.73 Å and none at 6.63 Å", "energy_meV_per_magnetic_atom": -41}, {"order": "spins opposed in half of the Pu–Pu pairs at 3.73 Å and half at 6.63 Å", "energy_meV_per_magnetic_atom": -39}, {"order": "spins opposed in half of the Pu–Pu pairs at 3.73 Å and 3/4 at 6.63 Å", "energy_meV_per_magnetic_atom": -37}, {"order": "spins opposed in half of the Pu–Pu pairs at 3.73 Å and 1/4 at 6.63 Å", "energy_meV_per_magnetic_atom": -36}, {"order": "parallel spins", "energy_meV_per_magnetic_atom": 0}, {"order": "spins opposed in all of the Pu–Pu pairs at 3.73 Å and all at 6.63 Å", "energy_meV_per_magnetic_atom": 15.0}]}, "structure": {"cell": {"a": 3.912, "b": 12.844, "c": 3.946}, "sites": [["Pu", "4c", 0, 0.1527, 0.25], ["P", "4c", 0, 0.4595, 0.25], ["O", "4c", 0, 0.7472, 0.25]], "relaxed_in": "r²SCAN", "starting_structure": "a calculated one from the Open Quantum Materials Database"}, "ground_state": {"method": "r²SCAN", "program": "dft", "energy_above_hull_meV_per_atom": 0}, "notes_on_the_results": {"notes": ["Opposed spins lay about as low or lower in the rougher runs, and that order may not have been relaxed in the structure by which parallel spins then gained, so the kind of order isn't decided.", "By their coarse meshes of k-points, the list's energies can be several meV off.", "This is the lowest state found from 12 collinear starts. The list's distances and energies, per Pu, are from rougher runs with fewer k-points, on the structure to which parallel spins first relaxed. With the two compared states relaxed and with the full k-points, the best other state lies 10.7 meV per Pu higher. The list leaves out further states, from −35 up.", "Parallel spins gain 60 meV per Pu by a distortion that changes the crystal's symmetry, to which an opposed order led, and the comparison allows for that. Much of that gain may come from another filling of the f orbitals, and not from the atoms' moves.", "A distortion to a lower symmetry strains the crystal by up to 1.3% and shifts atoms by up to 0.02 Å, which is averaged out in the structure that is given.", "The list is from before parallel spins gained 60 meV per Pu, so its differences hold much of that gain, and aren't couplings of the spins."]}}